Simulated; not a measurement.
{"formula": "MnPdPtZn", "space_group": "I-4m2", "property": "plasma frequency and Fermi velocity", "method": {"name": "r²SCAN", "program": "The DFT code and BoltzTraP2 26.3.1", "known_error": "In our tests on 28 metals, its plasma frequencies missed the measured ones by 13% in the median and were mostly too high, most of all in the magnets Fe and FeSn, at 1.7 and 2.6 times the measured."}, "notes": ["BoltzTraP2 interpolated the bands from 175 irreducible k-points. The sums over the Fermi surface are at 300 K, without spin–orbit coupling. The plasma frequency is Drude's, unscreened. All electrons are taken to have one mean free path λ, which isn't calculated. Correlations that make electrons heavier are left out.", "These are the figures of the magnetic order that is given, and can change much with that order.", "The remaining notes are on the crystal's structure and ground state.", "r²SCAN can give a metal moments that are too large, or that the real one lacks, and can choose the wrong order."], "caution": "The crystal's structure or ground state is in some doubt; see the notes after the results.", "values": {"plasma_frequency_eV": 3.42, "rms_fermi_velocity_1e5_m_per_s": 6.47, "resistivity_times_mean_free_path_1e-16_ohm_m2": 28.7, "lowest_plasma_frequency_eV": 3.22, "highest_plasma_frequency_eV": 3.78, "resistivity_times_mean_free_path_along_best_axis_1e-16_ohm_m2": 23.6, "resistivity_times_mean_free_path_along_worst_axis_1e-16_ohm_m2": 32.2}, "structure": {"cell": {"a": 4.066, "c": 6.959}, "sites": [["Mn", "2a", 0, 0, 0], ["Pd", "2c", 0, 0.5, 0.25], ["Pt", "2d", 0, 0.5, 0.75], ["Zn", "2b", 0, 0, 0.5]], "relaxed_in": "r²SCAN", "starting_structure": "a calculated one from the Alexandria database"}, "ground_state": {"method": "r²SCAN", "program": "dft", "energy_above_hull_meV_per_atom": 30, "magnetic_order": "antiferromagnetic"}, "notes_on_the_results": {"notes": ["The plasma frequency is 3.22 eV in the ab plane and 3.78 along c, with a root mean square of 3.42. On their own k-mesh, these sums have 0.15 states per eV and atom at the Fermi level.", "The resistivity times λ is 32.2 × 10⁻¹⁶ Ω m² in the ab plane and 23.6 along c, with a harmonic mean of 28.7.", "The remaining notes are on the crystal's structure and ground state.", "The crystal's relaxation began in space group F-43m with 4 atoms in the primitive cell, and didn't keep that symmetry.", "Against the structure on which the magnetic orders were first compared, the lowest one's relaxation strains the crystal by up to 12.5%."]}, "run_times": {"this_property": ["r²SCAN single point with band energies, 3 runs (8 atoms, 720 k-points, spin-polarised): from 33 s (bands at 75 k-points) to 56 s (bands at 175 k-points) on 16 vCPUs (Intel Xeon), summing to 2.4 min.", "BoltzTraP2, band interpolation and Boltzmann transport, 2 runs (8 atoms, 12 bands): 10 s (175 irreducible k-points) and 15 s (75 irreducible k-points) on 4 vCPUs (AMD EPYC).", "Together these used 39 vCPU-minutes."]}}